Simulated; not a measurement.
{"material": "NaMo6Se8", "space_group": "R-3 (148)", "method": "Plane-wave PAW DFT in our DFT code, on a perfect, fully ordered crystal, which may really be disordered, or stable only at another pressure or temperature. The main method, r²SCAN, relaxed it at 0 K within its space group, and searched its primitive cell for a lower electronic or magnetic state. Its Fermi surface is in r²SCAN, PBEsol, LAK (the meta-GGA of Lebeda, Aschebrock and Kümmel), HSE06 and r²SCAN with spin–orbit coupling, all from that structure and any moments, with no further search. Spin–orbit coupling is left out unless it's named. The interpolated bands were cut into sheets at a row of energies, for a thermal mean at 295 K, and Chambers's formula was summed over the electrons' semiclassical orbits on them, without magnetic breakdown. Except in any section on phonons, the scattering isn't calculated. Every state is assumed to have either the same mean free path λ or the same relaxation time, whose size then cancels from the weak-field Hall coefficient.", "definitions": "The Hall tensor R is that of E = (R B) × J, and is negative for electrons. Its mean is a third of its trace. The Hall density is 1/|eR|, from that mean, and counts the carriers only for a single round pocket. ρλ is the resistivity times an equal path, and its mean is that of the mean conductivity. The Hall mobility is the size of the mean R over the mean resistivity, so in an anisotropic metal it mixes directions. It's left out where the anisotropy is extreme, or puts it above the mobility for every choice of axes. The ballistic conductance is per area of the named plane. x lies along a, y in the plane of a and b, and z at right angles to both.", "tests": "Our tests, as shares of a Hall tensor's largest component (or of 0.5e-10 m³/C, if that is more), for assumed scattering: in the main method, finer meshes and sheets moved about 4,000 metals' tensors at 0 K by a median 0.3%, about one in 100 by over 10%, and the worst by 56%. Our own sum over the triangles stands in for the orbits where the usual sheets failed, where ρλ differs over tenfold between directions, or where the tensors at 0 and 295 K lie very far apart. In PBEsol, VASP with BoltzTraP2 repeated 131 cells of up to 8 atoms within a median 2.5% for equal paths and 5% for equal times, though a tenth were over about 20% off, and the worst 73%. The finer settings moved the mean transverse magnetoresistance at 100 T nm by a median 0.3% of itself and up to 20%, where it's over 0.001%. HSE06's k-mesh is twice as coarse as the others', and neither it nor the phonons' meshes were tested.", "lab_check": "Our Hall coefficients missed their lab check, which was fixed beforehand for equal paths. In 15 nonmagnetic compounds at room temperature, two of them silicides and none an aluminide, the main method's differed from the measured ones by a median 59%, with one sign wrong, and 5 of 14 elements' signs were wrong too. For equal times the compounds' differed by 57%, with no sign wrong. With the phonons' own scattering they differed by 39%, with no sign wrong, in the 14 that gave a value. Most of the measurements are of films or were read off figures, and three doubtful ones were left out. Other studies of three of our worst misses, which we looked for only afterwards, differ from those used by up to tenfold and lie nearer to ours, so these figures may overstate our errors up to twofold.", "series": ["Crystals in R-3 with 6 Mo, 2+6 Se and 1 X in the primitive cell: Hall coefficients"], "doubts": ["Some of these results are doubtful; see the notes after them."], "with_the_phonons'_scattering": "Its phonons weren't calculated, so its stability is unchecked too.", "Hall_coefficient_at_295_K_for_assumed_scattering_1e-10_m3_C": {"r²SCAN": {"equal_mean_free_paths": {"field along a": 12.4, "field along c": 4.91, "mean": 9.89}, "equal_relaxation_times": {"field along a": 11.6, "field along c": 7.96, "mean": 10.4}}, "PBEsol": {"equal_mean_free_paths": {"field along a": 8.56, "field along c": 0.753, "mean": 5.96}, "equal_relaxation_times": {"field along a": 2.69, "field along c": -0.257, "mean": 1.71}}, "LAK": {"equal_mean_free_paths": {"field along a": 14.0, "field along c": 7.06, "mean": 11.7}, "equal_relaxation_times": {"field along a": 16.8, "field along c": 13.9, "mean": 15.8}}, "HSE06": {"equal_mean_free_paths": {"field along a": 17.0, "field along c": 12.0, "mean": 15.3}, "equal_relaxation_times": {"field along a": 24.0, "field along c": 21.5, "mean": 23.1}}, "r²SCAN with spin–orbit coupling": {"equal_mean_free_paths": {"field along a": 16.0, "field along c": 6.18, "mean": 12.7}, "equal_relaxation_times": {"field along a": 16.6, "field along c": 9.84, "mean": 14.3}}}, "its_mean_for_equal_paths": {"sign": "All 5 methods with a value have it positive, though they share that assumption.", "range_across_methods_1e-10_m3_C": 9.34, "as_percent_of_their_mean_size": 84.0}, "from_that_mean": {"r²SCAN": {"sign": "as of holes", "Hall_density_1e22_per_cm3": 0.631, "Hall_density_per_atom": 0.135, "Hall_mobility_for_each_nm_of_path_cm2_V_s": 2.08}, "PBEsol": {"sign": "as of holes", "Hall_density_1e22_per_cm3": 1.05, "Hall_density_per_atom": 0.224, "Hall_mobility_for_each_nm_of_path_cm2_V_s": 1.31}, "LAK": {"sign": "as of holes", "Hall_density_1e22_per_cm3": 0.535, "Hall_density_per_atom": 0.115, "Hall_mobility_for_each_nm_of_path_cm2_V_s": 2.38}, "HSE06": {"sign": "as of holes", "Hall_density_1e22_per_cm3": 0.407, "Hall_density_per_atom": 0.0871, "Hall_mobility_for_each_nm_of_path_cm2_V_s": 3.07}, "r²SCAN with spin–orbit coupling": {"sign": "as of holes", "Hall_density_1e22_per_cm3": 0.492, "Hall_density_per_atom": 0.105, "Hall_mobility_for_each_nm_of_path_cm2_V_s": 2.59}}, "by_band_in_r²SCAN_for_equal_paths": {"about": "The bands near the Fermi level, upwards in energy, but for those with next to no part. Two that a screw axis sticks together on a face of the zone count as one.", "bands": [{"percent_of_the_conductivity": 0.0, "part_of_the_mean_Hall_coefficient_1e-10_m3_C": 0.07}, {"percent_of_the_conductivity": 97.4, "part_of_the_mean_Hall_coefficient_1e-10_m3_C": 11.6}, {"percent_of_the_conductivity": 2.6, "part_of_the_mean_Hall_coefficient_1e-10_m3_C": -1.79}]}, "magnetoresistance": {"about": "The rise of the resistivity in a field, in % and to no finer than 0.001, for equal paths. It depends only on the field times the path. A mean is over fields and currents along x, y and z. These values have no lab check.", "transverse_mean": {"r²SCAN": {"100 T nm": 1.3, "1000 T nm": 37.0}, "PBEsol": {"100 T nm": 1.2, "1000 T nm": 37.0}, "LAK": {"100 T nm": 1.4, "1000 T nm": 37.0}, "HSE06": {"100 T nm": 1.4, "1000 T nm": 28.0}, "r²SCAN with spin–orbit coupling": {"100 T nm": 1.1, "1000 T nm": 32.0}}, "longitudinal_mean": {"r²SCAN": {"100 T nm": 0.8, "1000 T nm": 20.0}, "PBEsol": {"100 T nm": 0.78, "1000 T nm": 21.0}, "LAK": {"100 T nm": 0.8, "1000 T nm": 18.0}, "HSE06": {"100 T nm": 0.74, "1000 T nm": 16.0}, "r²SCAN with spin–orbit coupling": {"100 T nm": 0.65, "1000 T nm": 18.0}}, "in_r²SCAN_at_100_T_nm": {"field along x": {"current along x": 0.68, "current along y": 1.0, "current along z": 2.1}, "field along y": {"current along x": 1.0, "current along y": 0.7, "current along z": 2.1}, "field along z": {"current along x": 0.85, "current along y": 0.85, "current along z": 1.0}}}, "Fermi_surface": {"r²SCAN": {"rho_lambda_1e-16_ohm_m2": {"along a": 41.2, "along c": 69.1, "mean": 47.6}, "mean_speed_1e5_m_s": 1.75, "ballistic_conductance_1e15_S_m2": {"(0001)": 0.13, "(10-10)": 0.176, "(11-20)": 0.17, "(10-11)": 0.151}}, "PBEsol": {"rho_lambda_1e-16_ohm_m2": {"along a": 38.8, "along c": 68.7, "mean": 45.4}, "mean_speed_1e5_m_s": 1.79, "ballistic_conductance_1e15_S_m2": {"(0001)": 0.13, "(10-10)": 0.184, "(11-20)": 0.177, "(10-11)": 0.16}}, "LAK": {"rho_lambda_1e-16_ohm_m2": {"along a": 43.1, "along c": 68.1, "mean": 49.1}, "mean_speed_1e5_m_s": 1.71, "ballistic_conductance_1e15_S_m2": {"(0001)": 0.13, "(10-10)": 0.169, "(11-20)": 0.164, "(10-11)": 0.146}}, "HSE06": {"rho_lambda_1e-16_ohm_m2": {"along a": 43.2, "along c": 73.3, "mean": 50.1}, "mean_speed_1e5_m_s": 2.23, "ballistic_conductance_1e15_S_m2": {"(0001)": 0.125, "(10-10)": 0.168, "(11-20)": 0.163, "(10-11)": 0.141}}, "r²SCAN with spin–orbit coupling": {"rho_lambda_1e-16_ohm_m2": {"along a": 42.9, "along c": 69.1, "mean": 49.1}, "mean_speed_1e5_m_s": 1.63, "ballistic_conductance_1e15_S_m2": {"(0001)": 0.128, "(10-10)": 0.169, "(11-20)": 0.163, "(10-11)": 0.146}}}, "at_0_K": {"Hall_coefficient_1e-10_m3_C": {"r²SCAN": {"equal_mean_free_paths": {"field along a": 16.5, "field along c": 8.2, "mean": 13.7}, "equal_relaxation_times": {"field along a": 15.8, "field along c": 8.12, "mean": 13.2}}, "PBEsol": {"equal_mean_free_paths": {"field along a": 11.4, "field along c": 4.84, "mean": 9.2}, "equal_relaxation_times": {"field along a": 5.54, "field along c": 0.557, "mean": 3.88}}, "LAK": {"equal_mean_free_paths": {"field along a": 19.7, "field along c": 10.2, "mean": 16.5}, "equal_relaxation_times": {"field along a": 23.1, "field along c": 13.3, "mean": 19.8}}, "HSE06": {"equal_mean_free_paths": {"field along a": 28.7, "field along c": 15.0, "mean": 24.2}, "equal_relaxation_times": {"field along a": 37.3, "field along c": 21.9, "mean": 32.2}}, "r²SCAN with spin–orbit coupling": {"equal_mean_free_paths": {"field along a": 22.1, "field along c": 9.41, "mean": 17.9}, "equal_relaxation_times": {"field along a": 22.8, "field along c": 10.4, "mean": 18.7}}}, "largest_change_of_a_component_with_finer_meshes_and_sheets_in_r²SCAN": {"equal_mean_free_paths": {"1e-10_m3_C": 0.039, "percent_of_the_largest_component": 0.2}, "equal_relaxation_times": {"1e-10_m3_C": 0.045, "percent_of_the_largest_component": 0.3}}}, "copper_calculated_likewise": {"Hall_coefficient_at_295_K_1e-10_m3_C": {"with_the_phonons'_scattering": {"r²SCAN": -0.399, "PBEsol": -0.389, "RPBE": -0.477}, "equal_mean_free_paths": {"r²SCAN": -0.357, "PBEsol": -0.358, "LAK": -0.35, "HSE06": -0.375}, "equal_relaxation_times": {"r²SCAN": -0.452, "PBEsol": -0.453, "LAK": -0.444, "HSE06": -0.472}}, "transverse_magnetoresistance_at_100_T_nm_percent": {"r²SCAN": 0.027, "PBEsol": 0.027, "LAK": 0.027, "HSE06": 0.028}}, "structure_in_r²SCAN": {"conventional_cell": {"lengths_A": [9.7098, 9.7098, 11.8058], "angles_deg": [90.0, 90.0, 120.0]}, "primitive_vectors_A": [[4.8549, 2.803, 3.9353], [-4.8549, 2.803, 3.9353], [0.0, -5.6059, 3.9353]], "fractional_sites": [["Na", 0.0, 0.0, 0.0], ["Mo", 0.4197, 0.5564, 0.2411], ["Mo", 0.2411, 0.4197, 0.5564], ["Mo", 0.5564, 0.2411, 0.4197], ["Mo", 0.5803, 0.4436, 0.7589], ["Mo", 0.7589, 0.5803, 0.4436], ["Mo", 0.4436, 0.7589, 0.5803], ["Se", 0.2362, 0.2362, 0.2362], ["Se", 0.7638, 0.7638, 0.7638], ["Se", 0.7397, 0.3845, 0.1227], ["Se", 0.1227, 0.7397, 0.3845], ["Se", 0.3845, 0.1227, 0.7397], ["Se", 0.2603, 0.6155, 0.8773], ["Se", 0.8773, 0.2603, 0.6155], ["Se", 0.6155, 0.8773, 0.2603]]}, "notes_on_the_results": {"doubts": ["In HSE06 the program warned of a possible lower state, with a gap or unpaired spins, though true metals can get that warning too. None was searched for."]}, "run_times": ["r²SCAN relaxation of the crystal, with a search for lower electronic states, in our DFT code (15 atoms): 464 s on 32 vCPUs (Intel Xeon).", "r²SCAN Fermi sheets at 295 K, with their orbits in a magnetic field, in our DFT code (15 atoms): 94 s on 16 vCPUs (AMD EPYC).", "r²SCAN Fermi sheets at 0 K, with their orbits in a magnetic field, in our DFT code, 2 runs (15 atoms): 53 to 113 s each on 16 vCPUs (AMD EPYC, Intel Xeon).", "PBEsol Fermi sheets at 295 K, with their orbits in a magnetic field, in our DFT code (15 atoms): 108 s on 16 vCPUs (Intel Xeon).", "PBEsol Fermi sheets at 0 K, with their orbits in a magnetic field, in our DFT code (15 atoms): 38 s on 16 vCPUs (AMD EPYC).", "LAK Fermi sheets at 295 K, with their orbits in a magnetic field, in our DFT code (15 atoms): 97 s on 16 vCPUs (Intel Xeon).", "LAK Fermi sheets at 0 K, with their orbits in a magnetic field, in our DFT code (15 atoms): 75 s on 16 vCPUs (Intel Xeon).", "HSE06 Fermi sheets at 295 K, with their orbits in a magnetic field, in our DFT code (15 atoms): 127 s on 16 vCPUs (AMD EPYC).", "HSE06 Fermi sheets at 0 K, with their orbits in a magnetic field, in our DFT code (15 atoms): 65 s on 16 vCPUs (AMD EPYC).", "r²SCAN with spin–orbit coupling Fermi sheets at 295 K, with their orbits in a magnetic field, in our DFT code (15 atoms): 247 s on 16 vCPUs (Intel Xeon).", "r²SCAN with spin–orbit coupling Fermi sheets at 0 K, with their orbits in a magnetic field, in our DFT code (15 atoms): 565 s on 16 vCPUs (Intel Xeon)."]}